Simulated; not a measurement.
{"series": "Capture at the levels of Ni_Si in 4H-SiC", "what_changes": "the charge", "about": "These values are gathered from the members' own records, and the series may have further members that aren't given here. A pair of members is compared in the methods that have both. The methods disagree on it if two put it in opposite orders, each by more than any stated margin, and it's otherwise too close to tell if one is within that margin. Signs are counted likewise. A percentage is null where the mean size is within the margin. Agreement between methods doesn't show that they're right.", "quantities": [{"quantity": "the level above the valence band, in eV", "methods_and_checks": ["DFT, in supercells of 120 to 224 sites, with the screened hybrid HSE06, r²SCAN with 1/ε∞ of exact exchange (DD-r²SCAN), the middle-range hybrid HISS and plain r²SCAN. Each has its own band edges and its own curves, along the line between the two charges' minima. A small v is a vacancy. HSE06's levels passed their lab check, missing 55 measured ones, mostly in Si, Ge and GaN, by 0.13 eV on average (10% of the gap), while HISS's and r²SCAN's failed it. HSE06's differences within a host missed by 0.14 eV, nearly their own mean size, its only three in oxides were about 0.4 eV too shallow, and no gate oxide or silicon nitride was checked."], "members": [{"member": "(+1/0)", "note": "It lies on the hexagonal site of Si.", "HSE06": 0.4, "DD-r²SCAN": 0.52, "HISS": 0.46, "r²SCAN": 0.32}, {"member": "(0/-1)", "note": "It lies on the hexagonal site of Si.", "HSE06": 0.83, "DD-r²SCAN": 0.96, "HISS": 0.98, "r²SCAN": 0.76}, {"member": "(-1/-2)", "note": "It lies on the hexagonal site of Si.", "HSE06": 2.27, "DD-r²SCAN": 2.42, "HISS": 2.36, "r²SCAN": 2.13}], "agreement": {"margin": 0.03, "all methods": {"on_each_member's_sign": {"agree": 3, "disagree": 0}, "on_each_pair's_order": {"agree": 3, "disagree": 0}}, "DD-r²SCAN against HSE06": {"on_each_member's_sign": {"agree": 3, "disagree": 0}, "on_each_pair's_order": {"agree": 3, "disagree": 0}, "mean_difference": 0.133, "mean_absolute_difference_as_percent_of_the_mean_size": 11.4, "mean_absolute_difference_in_changes_between_members_as_percent_of_their_mean_size": 1.6}, "HISS against HSE06": {"on_each_member's_sign": {"agree": 3, "disagree": 0}, "on_each_pair's_order": {"agree": 3, "disagree": 0}, "mean_difference": 0.1, "mean_absolute_difference_as_percent_of_the_mean_size": 8.6, "mean_absolute_difference_in_changes_between_members_as_percent_of_their_mean_size": 4.8}, "r²SCAN against HSE06": {"on_each_member's_sign": {"agree": 3, "disagree": 0}, "on_each_pair's_order": {"agree": 3, "disagree": 0}, "mean_difference": -0.0967, "mean_absolute_difference_as_percent_of_the_mean_size": 8.3, "mean_absolute_difference_in_changes_between_members_as_percent_of_their_mean_size": 3.7}}}, {"quantity": "the mean of the two charges' relaxation energies, in eV", "methods_and_checks": ["DFT, in supercells of 120 to 224 sites, with the screened hybrid HSE06, r²SCAN with 1/ε∞ of exact exchange (DD-r²SCAN), the middle-range hybrid HISS and plain r²SCAN. Each has its own band edges and its own curves, along the line between the two charges' minima. A small v is a vacancy. These missed their lab check: 20 in HSE06, mostly in GaN, were too large by 0.17 eV on average (53% of their mean), as an offset and not a factor, though changes within a host were good to 28%."], "members": [{"member": "(+1/0)", "note": "It lies on the hexagonal site of Si.", "HSE06": 0.28, "DD-r²SCAN": 0.28, "HISS": 0.31, "r²SCAN": 0.24}, {"member": "(0/-1)", "note": "It lies on the hexagonal site of Si.", "HISS": 0.29, "r²SCAN": 0.25}, {"member": "(-1/-2)", "note": "It lies on the hexagonal site of Si.", "HSE06": 0.3, "DD-r²SCAN": 0.31, "HISS": 0.34, "r²SCAN": 0.25}]}, {"quantity": "the classical barrier to capturing an electron, in eV, where the level is in the gap and the curves give one under 2.5", "methods_and_checks": ["DFT, in supercells of 120 to 224 sites, with the screened hybrid HSE06, r²SCAN with 1/ε∞ of exact exchange (DD-r²SCAN), the middle-range hybrid HISS and plain r²SCAN. Each has its own band edges and its own curves, along the line between the two charges' minima. A small v is a vacancy. These missed their lab check: half of 16 in HSE06 were 0.12 to 2.3 eV where the measured activation energy is under 0.09, so a high one doesn't show that the real capture is slow."], "members": [{"member": "(+1/0)", "note": "It lies on the hexagonal site of Si. HSE06's is over 2.5."}, {"member": "(0/-1)", "note": "It lies on the hexagonal site of Si. HSE06's is over 2.5."}, {"member": "(-1/-2)", "note": "It lies on the hexagonal site of Si. HSE06's and HISS's rest on an extended curve.", "r²SCAN": 0.05}]}, {"quantity": "the classical barrier to capturing a hole, in eV, where the level is in the gap and the curves give one under 2.5", "methods_and_checks": ["DFT, in supercells of 120 to 224 sites, with the screened hybrid HSE06, r²SCAN with 1/ε∞ of exact exchange (DD-r²SCAN), the middle-range hybrid HISS and plain r²SCAN. Each has its own band edges and its own curves, along the line between the two charges' minima. A small v is a vacancy. These missed their lab check: half of 16 in HSE06 were 0.12 to 2.3 eV where the measured activation energy is under 0.09, so a high one doesn't show that the real capture is slow."], "members": [{"member": "(+1/0)", "note": "It lies on the hexagonal site of Si. HSE06's, DD-r²SCAN's, HISS's and r²SCAN's rest on an extended curve.", "HSE06": 0.02, "DD-r²SCAN": 0.07, "HISS": 0.03, "r²SCAN": 0.01}, {"member": "(0/-1)", "note": "It lies on the hexagonal site of Si. HSE06's, DD-r²SCAN's, HISS's and r²SCAN's rest on an extended curve."}, {"member": "(-1/-2)", "note": "It lies on the hexagonal site of Si. HSE06's is over 2.5."}]}]}